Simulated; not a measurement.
{"formula": "CmCr2B6", "space_group": "Immm", "property": "relaxed structure and formation energy", "method": {"name": "r²SCAN", "program": "dft", "known_error": "On compounds of Pa to Cm in our tests, with or without rVV10, it missed over 50 measured formation enthalpies by 0.07 to 0.08 eV per atom and 147 volumes by 2.2% on average."}, "notes": ["DFT took every step of the relaxation. No distortion of lower symmetry was looked for, except any that an order of spins or orbitals brings, so the crystal may be unstable against one.", "The values with spin–orbit coupling rest on a further run, with no atom moved and the spins started along c. All the others leave it out. With Pa to Cm we haven't tested the coupling's effect on the formation energy against measurement, and it can differ much between functionals and between programs.", "The hull is built from a list of measured and predicted phases of these elements, in the same method. Most of those were relaxed by a learned potential and then loosely by DFT, which in a few left the potential's cell as it was.", "In our tests the cohesive energies of 22 transition metals missed by 0.4 eV per atom on average, and a compound carries its elements' errors in proportion.", "In our tests the cohesive energies of Th to Cm missed by up to 1 eV per atom.", "The density takes Cm's mass number as 247.", "The states at the Fermi level are averaged over about 0.1 eV.", "A label such as B1 counts that element's sites, in the structure's order.", "Our list of phases has no other structure of this formula, so none was compared.", "Nearly all the compounds of Cm from which the hull is built are copies of like elements' compounds, so a missing competing phase is likelier than usual.", "r²SCAN puts the magnetic metals Cr, Fe and Co too low in energy beside many of their compounds, so one that has been made can seem unstable, most of all where that element is among its competing phases. In our tests, the formation energies of CoSb, Co₂P, Zr₂Co, HfCo₂, FeGe, FeSi and Cr₃Si lay about 0.1 to 0.2 eV per atom above measured ones, but those of Pt's alloys with Cr or Fe (CrPt₃, FePt, FePt₃ and Fe₃Pt) lay about as far below.", "Curium has no stable isotope, so this crystal is radioactive.", "r²SCAN can give a metal moments that are too large, or that the real one lacks, and can choose the wrong order."], "values": {"formation_energy_eV_per_atom": -0.524, "energy_above_hull_meV_per_atom": 0, "cohesive_energy_eV_per_atom": 5.85, "band_gap_eV": 0.0, "states_at_fermi_level_per_eV_per_atom": 0.33, "unenhanced_sommerfeld_coefficient_mJ_per_K2_per_mol_of_atoms": 0.78, "density_g_per_cm3": 8.35, "volume_Å3_per_atom": 9.19, "magnetic_order": "ferrimagnetic", "kind_of_order_is_decided_in_this_method": true, "net_moment_μB_per_formula_unit": 5.69, "formation_energy_with_spin_orbit_eV_per_atom": -0.524, "band_gap_with_spin_orbit_eV": 0.0, "states_at_fermi_level_with_spin_orbit_per_eV_per_atom": 0.34, "dimensions_of_bonding": 3, "is_polar": false, "nearest_neighbours_Å": {"B–B": 1.75, "Cr–B": 2.11, "Cm–B": 2.8}, "neighbours": {"Cm": "16 B (4 at 2.80, 8 at 2.82 and 4 at 2.95 Å) and 2 Cm at 3.06 Å", "Cr": "10 B (2 at 2.11 and 8 at 2.20 Å) and 3 Cr (1 at 2.58 and 2 at 3.06 Å)", "B1": "3 B (2 at 1.75 and 1 at 1.84 Å), 4 Cr at 2.20 Å and 2 Cm at 2.80 Å", "B2": "3 B (1 at 1.75 and 2 at 1.78 Å), 3 Cr (1 at 2.11 and 2 at 2.20 Å) and 3 Cm (2 at 2.82 and 1 at 2.95 Å)"}, "shortest_distances_of_other_pairs_Å": {"Cm–Cr": 3.24}, "lowest_mixture_of_other_formulas": [{"formula": "CmB4", "space_group": "P4/mbm", "share_of_atoms": 0.556, "formation_energy_eV_per_atom": -0.595, "structure_is_by_analogy": true}, {"formula": "CrB", "space_group": "I4_1/amd", "share_of_atoms": 0.444, "formation_energy_eV_per_atom": -0.424, "structure_is_from": "the Materials Project"}], "energy_above_that_mixture_meV_per_atom": -6}, "structure": {"cell": {"a": 3.061, "b": 6.519, "c": 8.288}, "sites": [["Cm", "2a", 0, 0, 0], ["Cr", "4j", 0.5, 0, 0.3445], ["B", "4h", 0, 0.1409, 0.5], ["B", "8l", 0, 0.2373, 0.3033]], "relaxed_in": "r²SCAN", "before_relaxation": {"source": "a calculated one, made by putting other elements into a structure from the Materials Project or the Crystallography Open Database, with its cell estimated from like compounds, by learned potentials and a fit to DFT's volumes", "space_group": "Immm", "cell": {"a": 3.077, "b": 6.509, "c": 8.296}, "sites": [["Cm", "2a", 0, 0, 0], ["Cr", "4j", 0.5, 0, 0.3453], ["B", "4h", 0, 0.1391, 0.5], ["B", "8l", 0, 0.2359, 0.3029]]}}, "notes_on_the_results": {"notes": ["The formation energy is relative to antiferromagnetic distorted double hcp Cm, antiferromagnetic bcc Cr and α-rhombohedral B.", "The relaxed crystal is itself among the listed phases, one built by analogy with a form of SmCr₂B₆."]}, "run_times": {"relaxation_and_ground_state": ["r²SCAN single point, 7 runs (9 atoms, spin-polarised): from 25 s to 44 s (both of those: 432 k-points, light settings) on 4 vCPUs (Intel Xeon), summing to 3.9 min.", "r²SCAN single point, 17 runs (spin-polarised): from 20 s (18 atoms, 200 k-points, light settings) to 2.8 min (36 atoms, 288 k-points) on 16 vCPUs (Intel Xeon), summing to 18 min.", "r²SCAN relaxation, 6 runs (spin-polarised): from 31 s (9 atoms, 432 k-points, 7 steps) to 13 min (18 atoms, 576 k-points, 9 steps) on 16 vCPUs (Intel Xeon), summing to 24 min.", "r²SCAN single point with band energies (9 atoms, 1,152 k-points, bands at 481 k-points, spin-polarised): 39 s on 16 vCPUs (Intel Xeon).", "r²SCAN single point with density of states (9 atoms, 375 k-points, 3,000-point k-mesh for the density of states, spin-polarised): 23 s on 16 vCPUs (Intel Xeon).", "r²SCAN+SOC single point with density of states (9 atoms, 375 k-points, 3,000-point k-mesh for the density of states): 2.3 min on 16 vCPUs (Intel Xeon).", "Together these used 12 vCPU-hours."]}}